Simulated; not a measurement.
{"formula": "TaC", "space_group": "Fm-3m", "property": "dilute substitutional solute", "of": {"solute": "O", "on_the_site_of": "C"}, "method": {"name": "r²SCAN supercell, relaxed in a fixed cell and corrected for its strain", "program": "dft", "known_error": "In pure non-magnetic metals, plain r²SCAN missed 22 measured heats of solution by 0.13 eV on average and up to 0.5, 32 changes of volume by 0.6 Å³ and up to 3.8, with transition metals' the worst, and 18 bindings with a vacancy by 0.07 eV and up to 0.2, and all three heats at saturation were 0.3 to 0.7 eV too high; no compound was checked."}, "notes": ["One atom of O took the place of one of C in a supercell of 54 atoms that repeats every 9.5 Å, and the atoms were relaxed in the fixed cell.", "No site between the atoms was calculated. Each relaxation kept its starting symmetry, so a lower form with less would have been missed. Zero-point motion and the entropy of vibrations are left out.", "The values leave out spin–orbit coupling."], "values": {"replaces": "C", "heat_of_solution_from_its_element_eV": -2.93, "chemical_potential_of_the_replaced_atom_for_that_heat_from_its_element_eV": -0.36, "heat_of_solution_at_saturation_eV": 0.99, "change_of_volume_Å3_per_solute_atom": 1.1, "strongest_binding_with_a_neighbouring_vacancy_that_is_not_rare_at_that_chemical_potential_eV": -0.26, "that_vacancy_is_of": "C"}, "structure": {"cell": {"a": 4.462}, "sites": [["Ta", "4a", 0, 0, 0], ["C", "4b", 0.5, 0.5, 0.5]], "relaxed_in": "r²SCAN", "starting_structure": "a measured one from the Crystallography Open Database"}, "ground_state": {"method": "r²SCAN", "program": "dft", "energy_above_hull_meV_per_atom": 0, "magnetic_order": "none"}, "notes_on_the_results": {"notes": ["Its heat of solution on C is −2.93 eV, counted from O₂ molecules, so dissolving it gives off heat. That is for the growth of the host that favours the solute most, with a chemical potential, counted from the element at 0 K, of −0.36 eV for C, in equilibrium with solid Ta₆C₅ (structure by analogy). At saturation the heat on C is 0.99 eV, with chemical potentials, counted from the elements at 0 K, of −3.92 eV for O and −0.36 eV for C, in equilibrium with solid Ta₆C₅ (structure by analogy) and solid Ta₂O₅ (structure by analogy). That heat depends on how stable solid Ta₆C₅ and solid Ta₂O₅ really are, for which only a predicted structure was used. The higher that is, the less dissolves there. The other elements' sites weren't calculated, and may be cheaper.", "Relaxing moves the nearest atoms: 6 Ta by 0.13 Å outwards on average. By the cell's stress and the host's bulk modulus, each atom of O would swell the crystal by 1.1 Å³, or 10% of a mean atom's volume. No moment was put on the solute.", "Its binding energy with a vacancy of C at 3.16 Å is −0.26 eV, so they repel. There the O, which is on C, moves 0.02 Å away from the empty site. With other neighbours it is 0.87 eV for Ta at 2.23 Å. Each is counted from the solute and the vacancy in cells of their own, with every cell corrected for its strain. A lone vacancy takes 0.29 eV on C and 2.22 eV on Ta, in the growth for which the heat of solution is given. A kind that takes over 0.3 eV more than the cheapest is rare, and its binding doesn't count."]}, "run_times": {"this_property": ["Choice of a supercell: 5 s on 16 vCPUs (Intel Xeon).", "r²SCAN single point, 3 runs (2 atoms, 18×18×18 k-mesh): 5 to 10 s each on 4 vCPUs (Intel Xeon), summing to 22 s.", "r²SCAN single point, 14 runs: from 12 s (53 atoms, 3×3×3 k-mesh, spin-polarised) to 91 s (53 atoms, 6×6×6 k-mesh) on 16 vCPUs, summing to 7.7 min.", "r²SCAN relaxation in a fixed cell, 10 runs (3×3×3 k-mesh): from 7 s (54 atoms, 5 steps) to 36 s (53 atoms, 8 steps) on 16 vCPUs, summing to 3.2 min.", "Together these used 2.9 vCPU-hours.", "Its runs, timed or not, include those on the perfect crystal, but not any shared ones behind its elements' energies and its competing phases."]}}